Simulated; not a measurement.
{"formula": "Li2CuZnF8", "space_group": "Cmmm", "property": "band gap", "method": {"name": "HSE06, without phonons or spin–orbit coupling", "program": "dft", "known_error": "In our tests on 44 magnetic insulators of 3d metals, HSE06 missed the measured gap, mostly an edge of absorption, by 0.7 eV on average, and was usually too wide."}, "notes": ["The least direct gap is taken within one spin.", "HSE06's band edges were sought on its k-mesh, at points where the ground state's bands lie at or near their edges, and where its own levels pointed to a narrower gap. So a place that symmetry doesn't fix is usually taken from those bands, and is only rough.", "HSE06 can hold up moments and open a false gap in a compound of more than divalent copper that is really a metal.", "Coordinates of k are in the reciprocal axes of the conventional cell.", "The remaining notes are on the crystal's structure and ground state.", "Without a U, r²SCAN can turn an insulating oxide or halide with moments into a metal.", "r²SCAN can give a metal moments that are too large, or that the real one lacks, and can choose the wrong order."], "caution": "The crystal's structure or ground state is in some doubt; see the notes after the results.", "values": {"band_gap_eV": 0.2, "gap_type": "between opposite spins", "valence_top_at": "near k = (0.49, 0, 0.5)", "conduction_bottom_at": "zone-boundary point k = (0, 1, 0)", "least_direct_gap_eV": 0.51, "least_direct_gap_at": "zone-boundary point k = (0, 1, 0)"}, "structure": {"cell": {"a": 6.181, "b": 6.643, "c": 6.052}, "sites": [["Li", "4k", 0, 0, 0.2484], ["Cu", "2b", 0.5, 0, 0], ["Zn", "2c", 0.5, 0, 0.5], ["F", "4g", 0.205, 0, 0], ["F", "4h", 0.1989, 0, 0.5], ["F", "8n", 0, 0.3114, 0.2346]], "relaxed_in": "r²SCAN", "starting_structure": "a calculated one from the Alexandria database"}, "ground_state": {"method": "r²SCAN", "program": "dft", "energy_above_hull_meV_per_atom": 29, "band_gap_eV": 0.0, "magnetic_order": "ferromagnetic", "kind_of_order_is_decided_in_this_method": false}, "notes_on_the_results": {"notes": ["The valence top is in the majority spin, and the conduction bottom in the other.", "The remaining notes are on the crystal's structure and ground state.", "The magnetic order is undecided, since the lowest states are too close to rank with confidence.", "The ground state's Fermi level lies about 0.4 eV below a gap of about 0.9 eV, with 1 hole between them for every 12 atoms."]}, "run_times": {"this_property": ["HSE06 single point with band energies, 3 runs (12 atoms, 180 k-points, spin-polarised): from 24 s (bands at 7 k-points) to 69 s (bands at 5 k-points) on 16 vCPUs, summing to 2.7 min.", "PBEsol+U single point, 6 runs (12 atoms, 32 k-points, spin-polarised): 12 to 15 s each on 4 vCPUs (Intel Xeon), summing to 81 s.", "PBEsol+U search for the lowest filling of the orbitals (12 atoms, 32 k-points, spin-polarised, light settings): 61 s on 4 vCPUs (Intel Xeon).", "Together these used 52 vCPU-minutes."]}}